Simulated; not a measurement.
{"formula": "Ag6TaNbTe8", "space_group": "P-4m2", "property": "refractive index and optical absorption", "method": {"name": "r²SCAN+rVV10 by independent particles, moved to HSE06's gap, without excitons, local fields, phonons or spin–orbit coupling", "program": "dft", "known_error": "In our tests on 54 crystals with direct gaps over 1.2 eV, it missed the refractive index measured below the gap by 3% on average, while Abbe numbers were about a quarter too high, and absorption near the edge was often only half the measured."}, "notes": ["If p, d or f levels of Te form a band edge, spin–orbit coupling mixes them, which can brighten a weak or forbidden transition, though not one that parity forbids.", "The onsets share the error of HSE06's gap. In our tests on nine compounds of Cu with an early transition metal, HSE06 was usually too wide, by 0.3 eV on average, and in two such oxides of Ag it was within 0.25.", "The remaining notes are on the crystal's structure and ground state.", "r²SCAN+rVV10 puts Cu's and Ag's filled d levels too high, so such a compound's gap is typically 0.6 to 1.1 eV too narrow, and can close."], "caution": "Some of these results are doubtful; see the notes after them.", "values": {"refractive_index_at_long_wavelengths": 2.8, "electronic_permittivity": 7.85, "refractive_index_at_589_nm": 3.37, "refractive_index_at_589_nm_by_polarisation": {"across c": 3.36, "along c": 3.37}, "birefringence_at_long_wavelengths": 0.001, "birefringence_at_589_nm": 0.008, "abbe_number": null, "onset_of_direct_absorption_at_1_per_μm_eV": 2.23, "onset_above_band_gap_eV": 0.54, "onset_of_direct_absorption_at_10_per_μm_eV": 2.48, "direct_absorption_at_589_nm_per_μm": 0.17, "efficiency_of_an_ideal_solar_cell_0.5_μm_thick_by_direct_absorption_percent": 13.9}, "structure": {"cell": {"a": 8.978, "c": 6.342}, "sites": [["Ag", "1a", 0, 0, 0], ["Ag", "1b", 0.5, 0.5, 0], ["Ag", "4i", 0.2494, 0.2494, 0.5], ["Ta", "1c", 0.5, 0.5, 0.5], ["Nb", "1d", 0, 0, 0.5], ["Te", "4j", 0.2461, 0, 0.2536], ["Te", "4k", 0.2545, 0.5, 0.2548]], "relaxed_in": "r²SCAN+rVV10", "starting_structure": "a guess, made by putting other elements into another crystal's structure, and relaxing or resizing it with learned potentials"}, "ground_state": {"method": "r²SCAN+rVV10", "program": "dft", "energy_above_hull_meV_per_atom": 6, "magnetic_order": "none"}, "notes_on_the_results": {"notes": ["Every transition is moved up by 0.47 eV, which makes the least direct gap 1.75 eV, as in HSE06. The band gap in HSE06 is 1.69 eV, and without phonons nothing is absorbed between the two. The calculated cell is nearly 8 copies of a smaller one, whose bands it folds together, so the least direct gap here may be an indirect gap of that smaller cell.", "The transition across r²SCAN+rVV10's least direct gap, at Z in this cell's folded zone, is weak: its Kane energy 2|p|²/m is 0.01 eV, as a mean over polarisations (0.02 across c and 0.00 along c). That is summed over the 3 transitions within about 0.03 eV of the lowest. The first transition at that point whose mean Kane energy is 1 eV or more lies 1.11 eV higher.", "Direct absorption that is under 1 per μm, but can still matter in a thick piece, begins at the least direct gap of 1.75 eV.", "The polarisations' onsets lie close together: their spread, from where one reaches 1 per μm to where all do, is 0.04 eV.", "Up to 9 eV, the mean ε₂, smoothed by 0.1 eV, has peaks of 12 at 3.1 eV, 9.7 at 4.6 eV and 8.2 at 7.4 eV.", "Light of 589 nm lies above the direct gap, so the index there is the real part of a complex one, which we haven't tested and which can change fast with the wavelength. The mean index rises by 0.9314 from 656 to 486 nm, for an Abbe number of 2.5, which doesn't count, since the crystal absorbs at or near those wavelengths.", "Sunlight (AM1.5G) offers 22.8 mA/cm² above the band gap of 1.69 eV, of which a film 500 nm thick on a mirror, with no reflection at its front, absorbs 11.0 by direct transitions. With only the radiative loss of a perfect absorber with that gap, a film's efficiency would be 13.9%.", "Spin–orbit coupling, which is left out, narrows the band gap by 0.12 eV, and may move the onsets by as much."]}, "run_times": {"this_property": ["HSE06 single point with band energies (16 atoms, 45 k-points, bands at 5 k-points): 36 s on 32 vCPUs (AMD EPYC).", "r²SCAN+rVV10 single point with independent-particle optics (16 atoms, 54 k-points, 233 bands, k·p interpolation between the k-points): 2.5 min on 4 vCPUs (AMD EPYC).", "r²SCAN+rVV10 single point with independent-particle optics (16 atoms, 54 k-points, 1 k-point for the optics, 36 empty bands): 84 s on 4 vCPUs (AMD EPYC).", "Together these used 35 vCPU-minutes."]}}